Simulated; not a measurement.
{"formula": "LiBa2ReN4", "space_group": "P2_1/m", "property": "point defect", "of": {"defect": "Re vacancy"}, "method": {"name": "r²SCAN supercell at one k-point, searched from several starting structures in PBEsol, relaxed in VASP, given its energies by single points in our DFT code, corrected for its size, and set against HSE06's band edges", "program": "VASP 6.6.1 for the supercells' structures, with our DFT code for their energies, our DFT code for the band edges and the permittivity, and pydefect 0.10.1 for the correction", "known_error": "This sort of defect wasn't checked systematically, but donors' levels deeper than 0.1 eV were 0.4 eV from measured ones on average, and anion vacancies' 0.6 eV; formation energies were 0.5 eV off for Schottky and Frenkel pairs, nearly all in halides, and a like calculation of neutral oxygen vacancies was 0.8 eV off. All those tests but the oxygen vacancies' had VASP's energies for the supercells, and not our DFT code's. The cells weren't relaxed again in our DFT code, which would usually change the energies only slightly. A capture's relaxation and emission peak are more sensitive to that."}, "notes": ["Charges from +3 to −7 were calculated, in a supercell of 64 atoms whose images lie 10.1 Å apart. There, at one mean-value k-point, away from Γ, VASP relaxed 66 defect structures with PBEsol, and then, with r²SCAN, the best at each charge that the defect held. A relaxation stops, often at its first step in the second functional, once it is predicted to gain under 4 meV more in the first or 8 meV in the second, and that gain is counted. One that runs out of steps may have up to 50 meV left. The size correction (after Kumagai and Oba) uses a static permittivity of 12.5 to 14.1 by axis.", "At a charge of −5 or above, the vacancy's holes can bond the anions around it in many ways. So further starting structures brought those anions together, or moved one towards the empty site. The most promising new structures, if any, were also relaxed in r²SCAN, and count where it finds them clearly lower. A still lower one isn't ruled out.", "The remaining notes are on the crystal's structure and ground state.", "The gap in r²SCAN is typically 20 to 30% too narrow, by our tests."], "caution": "Some of these results are doubtful; see the notes after them.", "structure": {"cell": {"a": 6.54, "b": 6.002, "c": 7.485, "beta": 109.71}, "sites": [["Li", "2e", 0.15, 0.25, 0.3644], ["Ba", "2e", 0.6912, 0.25, 0.4217], ["Ba", "2e", 0.7647, 0.25, 0.946], ["Re", "2e", 0.2073, 0.25, 0.7861], ["N", "2e", 0.3727, 0.25, 0.0337], ["N", "2e", 0.3793, 0.25, 0.6343], ["N", "4f", 0.032, 0.0077, 0.7347]], "relaxed_in": "r²SCAN", "starting_structure": "a calculated one from the Materials Project"}, "values": {"host_band_gap_eV": 2.82, "stable_charges": [3, 2, 1, 0], "transition_levels": [{"charges": "+3/+2", "above_valence_band_eV": 1.39, "below_conduction_band_eV": 1.44}, {"charges": "+2/+1", "above_valence_band_eV": 1.43, "below_conduction_band_eV": 1.4}, {"charges": "+1/0", "above_valence_band_eV": 2.77, "below_conduction_band_eV": 0.05, "kind": "shallow donor"}], "formation_energy_with_fermi_level_at_valence_band_top_eV": {"+3": -1.84, "+2": -0.45, "+1": 0.97, "0": 3.74}, "formation_energy_with_fermi_level_in_mid_gap_eV": 2.37, "growth_for_these_energies": {"favours_the_defect": "most", "chemical_potentials_from_elements_at_0_K_eV": {"Re": -2.9}, "in_equilibrium_with": ["N₂ gas at 1000 K and 1 bar", "solid Ba₁₂N₇ from our own calculations", "solid Li₃N from the Materials Project"]}, "opposite_growth": {"chemical_potentials_from_elements_at_0_K_eV": {"Re": 0.0}, "in_equilibrium_with": ["elemental Re"], "adds_to_formation_energy_eV": 2.9}, "unpaired_electrons": {"+3": 2, "+2": 1, "+1": 0}, "capture_of_a_carrier": {"charge_before": 1, "captures": "hole", "zero_phonon_line_eV": 1.42, "relaxation_energy_eV": null, "mean_phonon_energy_meV": null, "huang_rhys_factor": null, "classical_barrier_to_nonradiative_capture_eV": null, "emission_peak_if_radiative_eV": null, "emission_width_at_300_K_eV": null}}, "ground_state": {"method": "r²SCAN", "program": "our DFT code", "energy_above_hull_meV_per_atom": 0, "magnetic_order": "none"}, "notes_on_the_results": {"notes": ["Aligned by the mean electrostatic potential, HSE06's valence-band top lies 0.46 eV below r²SCAN's, and its conduction-band bottom 0.23 eV above r²SCAN's, whose gap is 2.13 eV with the supercell's settings. These values leave out spin–orbit coupling, which hardly changes the ground state's gap. Unless it is said below, a deep level stays put while those edges move, so its depth changes by that edge's shift.", "The formation energies and levels are from single points in our DFT code with r²SCAN, at the same k-point, on the structures that VASP relaxed: the perfect cell's and the defect's at charges of +3, +2, +1, 0, −1, −2, −3, −4, −5, −6 and −7. The elements' energies are our DFT code's too, as the chemical potentials are. The structures, the spins, the orbitals that decide which states count, the band masses and the relaxation that follows a capture are VASP's. So are r²SCAN's own gap and band edges above, and the energy by which the perfect crystal traps a carrier, which therefore compares only roughly with the energies here.", "The level (+1/0) is shallow: no deeper state of its electron was found by a search that began in PBEsol, and a hydrogen-like model with a calculated band mass of 0.69 free-electron masses binds it by roughly 0.052 eV.", "At a charge of +1, one N atom nearby moves 2.8 Å, into the empty site, and then has 1 N at 1.38 Å, while one other N atom moves 1.7 Å towards the site, and 4 atoms have between them formed 3 N–N bonds of 1.37 Å. At a charge of +2, with one unpaired electron and 72% of the atoms' spin on two N, one N atom nearby moves 2.3 Å, into the empty site, and then has 2 N at 1.29 to 1.44 Å, while one other N atom moves 1.6 Å towards the site, and 4 atoms have between them formed 3 N–N bonds of 1.28 to 1.44 Å. At a charge of +3, with two unpaired electrons and 86% of the atoms' spin on four N, one N atom nearby moves 2.5 Å, into the empty site, and then has 1 N at 1.18 Å, while one other N atom moves 1.9 Å, and 4 atoms have between them formed 2 N–N bonds of 1.19 Å.", "At a charge of +1 the defect can capture a hole from the valence-band top, which frees 1.42 eV. The energy that the atoms then give to phonons is uncertain, since before they move the captured carrier may lie partly in a band, so it isn't given, and nor is what follows from it. Any error in HSE06's gap passes into these energies. The hole is taken from its band's edge, though by this method it first traps itself in this crystal, by perhaps 0.25 eV, which would lower the zero-phonon line by as much.", "N₂ is taken as no richer than at 1000 K and 1 bar, and all else is at 0 K. With the Fermi level less than 0.61 eV above the valence-band top its energy is below zero, so it would form until it had pushed the Fermi level back.", "The charge +2 is stable by only 0.02 eV, which is within this method's error, so it may not be stable at all. Each charge's spin was chosen at a k-point that splits degenerate levels, and in PBEsol unless another came close there, so a higher one may be the true one. Only the nearest neighbours are listed, so longer bonds may be left out. HSE06 often makes so wide a gap too narrow, by a few tenths of an eV or, in the widest, by over 2 eV, so levels may lie further from one edge or both than is given, and one just inside the true gap may be missed. The edges' error also passes into the formation energies of charged states, and of those with a shallow or localised carrier.", "Separate calculations, on this crystal or similar ones, suggest that, at a charge of −6 or −7, the vacancy may have a lower structure than this search found, in which an atom of another element has left its own site for the empty one. So the values that this is estimated to change most aren't given, and others may be off by some tenths of an eV. The other values and notes are for the structures that were found, which may persist behind a barrier that wasn't calculated."]}, "run_times": {"this_property": ["Our DFT code, r²SCAN single point (16 atoms, 36 k-points): 10 s on 4 vCPUs (AMD EPYC).", "Our DFT code, HSE06 single point with band energies (16 atoms, 36 k-points, bands at 2 k-points): 1.7 min on 16 vCPUs (AMD EPYC).", "Our DFT code, r²SCAN single point with band energies (16 atoms, 80 k-points, bands at 4 k-points): 13 s on 4 vCPUs (AMD EPYC).", "Our DFT code, r²SCAN DFPT Γ-point phonons, permittivity and Born charges with their ground state (16 atoms, 60 k-points, further k-points of its own for the field's response): 42 s on 16 vCPUs (AMD EPYC).", "pydefect, finite-size charge corrections, 80 runs: 2 to 5 s each on 4 vCPUs, summing to 3.1 min.", "Our DFT code, r²SCAN single point, 12 runs (1 k-point): from 19 s (63 atoms, charged cell) to 70 s (63 atoms, spin-polarised, charged cell) on 4 vCPUs (Intel Xeon), summing to 7.8 min.", "Its runs, timed or not, include those on the perfect crystal, and any on an element, but not those behind its hull of competing phases."]}}